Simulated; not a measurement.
{"material": "TiAl(101) on AlF₃(01−12) (rhombohedral trifluoride structure)", "family": "metal films on oxides and halides", "design": {"metal": "TiAl(101)", "substrate": "AlF3(01-12)"}, "interface": "TiAl(101) on AlF₃(01−12) (rhombohedral trifluoride structure)", "metal_structure": "L1₀", "model": "A clean film on a clean face, at 0 K. It is strained to a common cell with at least six of its atoms to a layer, and never to a smaller one or a multiple of that, even where the two lattices match, so it usually meets the face at many different sites. The work of adhesion is the work to part them, or twice the metal's surface energy if that is less. The contact angle follows from it by the Young–Dupré equation.", "method": "r²SCAN+rVV10 with PAW at 450 eV, in the DFT code. The learned potential PET-MAD searched for the face's reconstruction and the film's placing, and DFT relaxed the lowest that it found, with the ceramic's lower half held and the film's outer layers rigid. There is no dipole correction. Each material's crystal and surface energy, and an insulator's band edges, were calculated once beforehand, and aren't among this design's timed runs.", "check_against_measurements": {"summary": "The work of adhesion was compared with published wetting, mostly read at second hand (Harding 1970, Ogino 1973, Li 1992, Gladkikh 2015, and others). Nearly all is of liquid drops, whose works were divided by 0.78, the median ratio of the liquids' measured tensions to the calculated surface energies. On 46 pairs, changes were 0.73 J/m² off, against 0.84 for predicting none, but changes of substrate alone were no better than predicting none, and Fe, Co and Ni on silica came out about 1 J/m² too low. So the least change is supported only for a change of metal. A single contact angle, fitted to all pairs, does better, at 0.60. Pairs that reacted in the laboratory were left out, though some are allowed here, such as Ti on MgO. The angle was not scored, and the height and the barrier are unchecked. Three pairs that were found later, on Y₂O₃ and BaTiO₃, were missed by 0.4 to 0.6 J/m², and leave those figures nearly as they are. Only 16 of the listed crystals were compared, so the rest are unchecked, as are films of Sb, Bi and compounds.", "properties": {"work of adhesion": {"bar": "missed, with an error in a change of 0.73 J/m² where at most 0.45 was allowed, and 73% of signs right where 80% were needed", "least_change_taken_as_resolved": "0.8 J/m²"}}, "failed": {"a work of adhesion's change between two substrates": "an error in a change of 0.68 J/m², against a bar of 0.45 and 0.60 for predicting no change"}}, "warnings": ["This face is polar, so half of its outermost plane was moved to the slab's other side. A real one may be compensated otherwise.", "The film is perfectly ordered, and none of its elements is let gather at a face. Its contact angle is only formal."], "work_of_adhesion_J_per_m2": 0.85, "work_to_part_J_per_m2": 0.85, "work_to_part_before_sides_relax_J_per_m2": 1.36, "work_to_part_by_PET_MAD_J_per_m2": 0.8, "given_back_as_sides_relax_J_per_m2": {"film": 0.08, "ceramic": 0.43}, "contact_angle_degrees": 126, "metal_surface_energy_J_per_m2": 2.05, "ceramic_surface_energy_mean_of_both_faces_J_per_m2": 1.2, "first_layer_above_highest_ceramic_atom_angstrom": 1.6, "first_layer_to_nearest_ceramic_atom": {"Al–F": {"least_angstrom": 2.75, "mean_angstrom": 3.02, "film_atoms": 5, "film_atoms_near_the_least": 2, "near_means_within_angstrom": 0.35}, "Al–Al": {"least_angstrom": 3.26, "mean_angstrom": 3.64, "film_atoms": 5, "film_atoms_near_the_least": 2, "near_means_within_angstrom": 0.35}, "Ti–F": {"least_angstrom": 1.96, "mean_angstrom": 2.23, "film_atoms": 5, "film_atoms_near_the_least": 4, "near_means_within_angstrom": 0.35}, "Ti–Al": {"least_angstrom": 3.53, "mean_angstrom": 3.71, "film_atoms": 5, "film_atoms_near_the_least": 4, "near_means_within_angstrom": 0.35}}, "in_the_top_angstrom_of_a_cell_of_the_bare_face": "1 F", "area_angstrom2": 72.1, "film_principal_strains": [0.0267, 0.0141], "angle_as_laid_between_film_shortest_in_plane_bond_and_face_shortest_repeat_degrees": 0.0, "k_mesh": [5, 2, 1], "electron_barrier_with_HSE06_edges_eV": 2.36, "ceramic_HSE06_gap_on_its_mesh_eV": 10.71, "barrier_range_over_the_middle_atoms_eV": 1.24, "barrier_definition": "The bulk's HSE06 conduction edge, lined up on the electrostatic potential at the slab's middle atoms, less the slab's r²SCAN+rVV10 Fermi level. The range is the span of those atoms' line-ups. That span is between single sites of a thin, relaxed slab, and isn't the mean's error. In 173 test designs the innermost atoms alone moved the mean by at most about 0.25 eV.", "bulk_HSE06_and_r2SCAN_edges_seconds_on_16_CPUs": 45, "crystals": ["AlF₃ is indexed in R-3c, with a = 4.802 Å, c = 12.491 Å, as DFT relaxed it. It started from the Crystallography Open Database's entry 1000467, which PET-MAD relaxed first.", "TiAl is indexed in P4/mmm, with a = 2.806 Å, c = 4.057 Å, as DFT relaxed it. It started from the Materials Project's entry mp-1953, which PET-MAD relaxed first."], "structure_relaxed_by_PET_MAD": {"cell_angstrom": [[0.0, 5.002, 0.0], [-14.405, 0.0, 0.0], [0.0, 0.0, 30.243]], "elements": ["F", "F", "F", "F", "F", "F", "F", "F", "F", "Al", "Al", "Al", "Al", "Al", "Al", "F", "F", "F", "F", "F", "F", "F", "F", "F", "F", "F", "F", "F", "F", "F", "F", "F", "F", "Al", "Al", "Al", "Al", "Al", "Al", "F", "F", "F", "F", "F", "F", "F", "F", "F", "F", "F", "F", "F", "F", "F", "F", "F", "F", "Al", "Al", "Al", "Al", "Al", "Al", "F", "F", "F", "F", "F", "F", "F", "F", "F", "Ti", "Ti", "Ti", "Ti", "Ti", "Al", "Al", "Al", "Al", "Al", "Ti", "Ti", "Ti", "Ti", "Ti", "Al", "Al", "Al", "Al", "Al", "Ti", "Ti", "Ti", "Ti", "Ti", "Al", "Al", "Al", "Al", "Al", "Ti", "Ti", "Ti", "Ti", "Ti", "Al", "Al", "Al", "Al", "Al"], "positions_angstrom": [[-6.719, 2.199, 5.5], [-1.917, 2.199, 5.5], [-11.52, 2.199, 5.5], [-8.314, 0.629, 6.813], [-3.512, 0.629, 6.813], [-13.115, 0.629, 6.813], [-8.71, 3.173, 6.856], [-3.908, 3.173, 6.856], [-13.511, 3.173, 6.856], [-9.601, 4.584, 7.382], [-4.8, 4.584, 7.382], [-14.403, 4.584, 7.382], [-7.235, 2.1, 7.082], [-2.433, 2.1, 7.082], [-12.036, 2.1, 7.082], [-6.246, 3.596, 7.564], [-1.445, 3.596, 7.564], [-11.048, 3.596, 7.564], [-5.834, 0.99, 7.54], [-1.032, 0.99, 7.54], [-10.636, 0.99, 7.54], [-7.662, 2.004, 8.924], [-2.861, 2.004, 8.924], [-12.464, 2.004, 8.924], [-9.056, 4.514, 9.027], [-4.255, 4.514, 9.027], [-13.858, 4.514, 9.027], [-5.759, 2.928, 10.357], [-0.957, 2.928, 10.357], [-10.56, 2.928, 10.357], [-6.245, 0.427, 10.357], [-1.443, 0.427, 10.357], [-11.046, 0.427, 10.357], [-7.202, 1.911, 10.707], [-2.401, 1.911, 10.707], [-12.004, 1.911, 10.707], [-9.603, 4.412, 10.707], [-4.802, 4.412, 10.707], [0.0, 4.412, 10.707], [-8.163, 3.38, 11.11], [-3.367, 3.38, 11.113], [-12.964, 3.383, 11.104], [-8.634, 0.89, 11.11], [-3.834, 0.887, 11.111], [-13.445, 0.891, 11.098], [-5.307, 4.315, 12.477], [-0.424, 4.309, 12.522], [-10.06, 4.319, 12.478], [-6.673, 1.816, 12.446], [-1.872, 1.822, 12.443], [-11.549, 1.801, 12.465], [-8.148, 0.266, 13.965], [-3.373, 0.263, 13.887], [-12.978, 0.269, 14.084], [-8.637, 2.718, 13.935], [-3.876, 2.696, 13.864], [-13.466, 2.721, 14.068], [-9.617, 4.235, 14.214], [-4.818, 4.22, 14.192], [-0.044, 4.233, 14.29], [-7.166, 1.737, 14.121], [-2.399, 1.736, 14.116], [-11.977, 1.743, 14.174], [-6.29, 3.205, 14.591], [-1.526, 3.219, 14.574], [-11.091, 3.234, 14.514], [-5.795, 0.711, 14.59], [-1.019, 0.725, 14.58], [-10.566, 0.741, 14.541], [-9.244, 4.12, 15.918], [-4.326, 4.086, 15.855], [-14.15, 4.145, 16.064], [-15.581, 8.924, 17.847], [-18.475, 8.914, 17.812], [-21.386, 8.956, 17.942], [-24.29, 8.882, 17.827], [-27.167, 8.923, 17.828], [-14.172, 6.48, 17.976], [-17.027, 6.453, 17.773], [-19.965, 6.47, 17.914], [-22.764, 6.472, 17.87], [-25.78, 6.443, 17.771], [-15.624, 5.508, 20.136], [-18.49, 5.524, 20.127], [-21.382, 5.511, 20.177], [-24.272, 5.52, 20.097], [-27.142, 5.498, 20.146], [-14.176, 8.04, 20.143], [-17.049, 8.011, 20.103], [-19.931, 8.034, 20.138], [-22.832, 8.028, 20.133], [-25.719, 8.006, 20.103], [-15.62, 7.141, 22.435], [-18.501, 7.141, 22.435], [-21.382, 7.141, 22.435], [-24.263, 7.141, 22.435], [-27.144, 7.141, 22.435], [-14.18, 9.642, 22.435], [-17.061, 9.642, 22.435], [-19.942, 9.642, 22.435], [-22.823, 9.642, 22.435], [-25.704, 9.642, 22.435], [-15.62, 8.76, 24.743], [-18.501, 8.76, 24.743], [-21.382, 8.76, 24.743], [-24.263, 8.76, 24.743], [-27.144, 8.76, 24.743], [-14.18, 6.259, 24.743], [-17.061, 6.259, 24.743], [-19.942, 6.259, 24.743], [-22.823, 6.259, 24.743], [-25.704, 6.259, 24.743]]}, "structure_relaxed_by_DFT": {"cell_angstrom": [[0.0, 5.002, 0.0], [-14.405, 0.0, 0.0], [0.0, 0.0, 30.243]], "elements": ["F", "F", "F", "F", "F", "F", "F", "F", "F", "Al", "Al", "Al", "Al", "Al", "Al", "F", "F", "F", "F", "F", "F", "F", "F", "F", "F", "F", "F", "F", "F", "F", "F", "F", "F", "Al", "Al", "Al", "Al", "Al", "Al", "F", "F", "F", "F", "F", "F", "F", "F", "F", "F", "F", "F", "F", "F", "F", "F", "F", "F", "Al", "Al", "Al", "Al", "Al", "Al", "F", "F", "F", "F", "F", "F", "F", "F", "F", "Ti", "Ti", "Ti", "Ti", "Ti", "Al", "Al", "Al", "Al", "Al", "Ti", "Ti", "Ti", "Ti", "Ti", "Al", "Al", "Al", "Al", "Al", "Ti", "Ti", "Ti", "Ti", "Ti", "Al", "Al", "Al", "Al", "Al", "Ti", "Ti", "Ti", "Ti", "Ti", "Al", "Al", "Al", "Al", "Al"], "positions_angstrom": [[-6.719, 2.199, 5.5], [-1.917, 2.199, 5.5], [-11.52, 2.199, 5.5], [-8.314, 0.629, 6.813], [-3.512, 0.629, 6.813], [-13.115, 0.629, 6.813], [-8.71, 3.173, 6.856], [-3.908, 3.173, 6.856], [-13.511, 3.173, 6.856], [-9.601, 4.584, 7.382], [-4.8, 4.584, 7.382], [-14.403, 4.584, 7.382], [-7.235, 2.1, 7.082], [-2.433, 2.1, 7.082], [-12.036, 2.1, 7.082], [-6.246, 3.596, 7.564], [-1.445, 3.596, 7.564], [-11.048, 3.596, 7.564], [-5.834, 0.99, 7.54], [-1.032, 0.99, 7.54], [-10.636, 0.99, 7.54], [-7.662, 2.004, 8.924], [-2.861, 2.004, 8.924], [-12.464, 2.004, 8.924], [-9.056, 4.514, 9.027], [-4.255, 4.514, 9.027], [-13.858, 4.514, 9.027], [-5.759, 2.928, 10.357], [-0.957, 2.928, 10.357], [-10.56, 2.928, 10.357], [-6.245, 0.427, 10.357], [-1.443, 0.427, 10.357], [-11.046, 0.427, 10.357], [-7.202, 1.911, 10.707], [-2.401, 1.911, 10.707], [-12.004, 1.911, 10.707], [-9.603, 4.412, 10.707], [-4.802, 4.412, 10.707], [0.0, 4.412, 10.707], [-8.157, 3.391, 11.056], [-3.365, 3.393, 11.062], [-12.957, 3.395, 11.046], [-8.64, 0.901, 11.062], [-3.846, 0.898, 11.057], [-13.454, 0.902, 11.046], [-5.315, 4.331, 12.418], [-0.398, 4.318, 12.465], [-10.046, 4.325, 12.428], [-6.69, 1.852, 12.429], [-1.921, 1.85, 12.44], [-11.596, 1.83, 12.472], [-8.1, 0.29, 13.819], [-3.355, 0.289, 13.771], [-12.942, 0.296, 14.032], [-8.613, 2.754, 13.832], [-3.867, 2.741, 13.795], [-13.418, 2.78, 14.025], [-9.551, 4.27, 14.149], [-4.792, 4.26, 14.109], [-0.006, 4.27, 14.219], [-7.163, 1.773, 14.156], [-2.414, 1.761, 14.205], [-11.942, 1.774, 14.289], [-6.272, 3.271, 14.518], [-1.486, 3.27, 14.496], [-11.007, 3.285, 14.473], [-5.751, 0.753, 14.487], [-0.962, 0.761, 14.469], [-10.477, 0.772, 14.432], [-9.033, 4.197, 15.832], [-4.29, 4.185, 15.746], [-14.155, 4.208, 16.001], [-15.616, 8.703, 17.614], [-18.531, 8.658, 17.624], [-21.444, 8.7, 17.602], [-24.35, 8.648, 17.602], [-27.193, 8.665, 17.6], [-14.222, 6.342, 17.732], [-17.063, 6.275, 17.46], [-20.024, 6.308, 17.652], [-22.825, 6.335, 17.62], [-25.83, 6.227, 17.457], [-15.666, 5.334, 19.835], [-18.538, 5.365, 19.821], [-21.434, 5.326, 19.848], [-24.315, 5.351, 19.791], [-27.188, 5.327, 19.835], [-14.219, 7.86, 19.887], [-17.085, 7.83, 19.838], [-19.999, 7.845, 19.866], [-22.872, 7.848, 19.852], [-25.761, 7.822, 19.84], [-15.661, 6.946, 22.132], [-18.542, 6.946, 22.132], [-21.423, 6.946, 22.132], [-24.304, 6.946, 22.132], [-27.185, 6.946, 22.132], [-14.221, 9.447, 22.132], [-17.102, 9.447, 22.132], [-19.983, 9.447, 22.132], [-22.864, 9.447, 22.132], [-25.745, 9.447, 22.132], [-15.661, 8.564, 24.44], [-18.542, 8.564, 24.44], [-21.423, 8.564, 24.44], [-24.304, 8.564, 24.44], [-27.185, 8.564, 24.44], [-14.221, 6.063, 24.44], [-17.102, 6.063, 24.44], [-19.983, 6.063, 24.44], [-22.864, 6.063, 24.44], [-25.745, 6.063, 24.44]]}, "run_times": ["search of a film's placings with PET-MAD (112 atoms): 82 s on 16 vCPUs (AMD EPYC).", "r²SCAN+rVV10 relaxation of a slab, 5 runs (40 to 112 atoms): 49 to 281 s each on 16 vCPUs (AMD EPYC, Intel Xeon).", "r²SCAN+rVV10 levels of a slab (112 atoms): 39 s on 16 vCPUs (AMD EPYC)."]}